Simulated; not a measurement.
{"title": "The resistivity that dilute Ga adds to RuAl", "method": "Plane-wave PAW DFT in our DFT code, at 570 eV with a Fermi–Dirac smearing of 0.1 eV. In a small cell of 64 sites, r²SCAN relaxed each defect from one or more shaken starts with no symmetry, and the lowest end was searched for lower electronic and magnetic states in each functional but LAK, which is run without spin, and only where r²SCAN finds no moment. A moment that gains under 0.01 eV is dropped. That form, and up to two within 0.2 eV of it, were then relaxed with their symmetry held in a large cell of 216 sites at the crystal's own lattice, which chose between them. The resistivity is that of a lone defect in the infinite metal, to all orders in the large cell's self-consistent potential (on 4×4×4 k-points), and is averaged over its equivalent sites and orientations. One at.% is one defect for each 100 of the crystal's atoms. PBEsol, RPBE and LAK take the same structure, scaled to their own volume of the crystal. It's the cold, dilute limit, with no phonons, clusters or Kondo effect, and with no spin–orbit coupling unless that is named.", "our tests": "In our r²SCAN tests on about ten symmetric defects in six good metals, a denser mesh or a smearing of 0.04 eV changed the resistivity by at most 2%, and a cell of half the size by at most 4% (or 5% for one very weak scatterer). On 28 impurities' places, about twice as many fresh starts of the same kinds found nothing lower by more than about 0.01 eV, but other kinds of start often did. The functionals' spread is no bound on the error. Where H, B, C, N, O, F, P, S, Cl or Ar stands for a host atom, it was also searched from farther off that site. That found a lower form or pair at about one site in five, as their records say. Other guests had that search only in a few roomy hosts. About 600 of the searched sites also had a wider search in VASP, which led to a still lower form or pair at about 4% of them, so some of the rest probably have one too.", "lab check": "This method passed its lab check on elemental metals. The main method differed from the measured residual resistivities of 67 solutes and vacancies, in 12 elemental metals, by 30% on average, where our limit for passing is 35%. The 6 vacancies were off by a factor of 1.6 on average (5 too high), and the 12 solutes in cobalt by a factor of 1.6 on average (11 too low). The worst was a magnetic solute, too low by a factor of 4.9 in r²SCAN, but within a quarter in three other functionals. The main method differed from 6 less certain values, among them Ru's only two, by a factor of 2.3 on average. We found no measurement for Rh, Ir or a compound.", "host": {"formula": "RuAl", "structure": "CsCl type", "space group": "Pm-3m (221)", "a, b and c in r²SCAN, Å": [2.984, 2.984, 2.984]}, "defects": [{"defect": "Ga on the Ru site", "the added resistivity in the dilute limit, in µΩ·cm per at.%, as a mean over directions": {"r²SCAN": 6.14, "PBEsol": 6.26, "RPBE": 6.35, "LAK": 6.05}, "the methods' range, as % of their mean": 5, "that resistivity from the small cell, in r²SCAN": {"relaxed": 5.89, "with the host's atoms left on their sites": 6.99}, "the relaxed defect, in r²SCAN": {"nearest atoms' distances from it, Å (and those of their sites in the perfect crystal)": ["8 Al at 2.72 (2.58)", "6 Ru at 2.89 (2.98)"], "largest move of a host atom, Å": 0.13, "swelling of the crystal at a fixed number of sites, Å³, from the stress": 2.7, "Bader charge, e": -0.48, "host atoms' median Bader charges, e": {"Ru": -2.12, "Al": 2.12}}, "search": {"starts": 1}}, {"defect": "Ga on the Al site", "the added resistivity in the dilute limit, in µΩ·cm per at.%, as a mean over directions": {"r²SCAN": 0.391, "PBEsol": 0.359, "RPBE": 0.337, "LAK": 0.434}, "the methods' range, as % of their mean": 26, "that resistivity from the small cell, in r²SCAN": {"relaxed": 0.411, "with the host's atoms left on their sites": 0.325}, "the relaxed defect, in r²SCAN": {"nearest atoms' distances from it, Å (and those of their sites in the perfect crystal)": ["8 Ru at 2.58 (2.58)", "6 Al at 3.00 (2.98)"], "largest move of a host atom, Å": 0.02, "swelling of the crystal at a fixed number of sites, Å³, from the stress": 0.4, "Bader charge, e": 0.45, "host atoms' median Bader charges, e": {"Ru": -2.12, "Al": 2.12}}, "search": {"starts": 1}}], "where it sits": {"about": "Each place's energy over the lowest one's, in eV, with any host atom that it replaces returned to the crystal. Vibrations are left out, and this doesn't say how much dissolves. The energies depend on the host's chemical potentials, and are given at the two outer bounds, where one of its own point defects costs nothing. A compound that forms a second phase first can stop an eV or more short of either. A functional is left out if those defects lack it, or if in it they would form by themselves. A place that is lowest at both bounds is lowest at any composition, and otherwise these don't settle it.", "at the bound that is rich in Ru": {"on the Ru site": {"r²SCAN": 1.5, "PBEsol": 1.88, "RPBE": 1.68}, "on the Al site": {"r²SCAN": 0.0, "PBEsol": 0.0, "RPBE": 0.0}}, "at the bound that is rich in Al": {"on the Ru site": {"r²SCAN": 0.0, "PBEsol": 0.0, "RPBE": 0.0}, "on the Al site": {"r²SCAN": 0.4, "PBEsol": 0.39, "RPBE": 0.4}}, "halfway between those": {"on the Ru site": {"r²SCAN": 0.55, "PBEsol": 0.75, "RPBE": 0.64}, "on the Al site": {"r²SCAN": 0.0, "PBEsol": 0.0, "RPBE": 0.0}}}, "series": ["The resistivity of Ga in place of an atom in conductors for wiring", "The resistivity of foreign atoms on the Ru site of RuAl", "The resistivity of foreign atoms on the Al site of RuAl"], "structures, in r²SCAN": {"crystal": {"primitive vectors, Å": [[2.9836, 0.0, 0.0], [0.0, 2.9836, 0.0], [0.0, 0.0, 2.9836]], "atoms, Å": ["Ru 0 0 0", "Al 1.4918 1.4918 1.4918"], "supercell, in primitive vectors": [[3, 3, 3], [-3, 3, -3], [-3, -3, 3]]}, "Ga on the Ru site": {"place in the crystal, Å": [0.0, 0.0, 0.0], "nearest atoms, from there": ["Ga 0 0 0", "Al 1.568 -1.568 -1.568", "Al -1.568 1.568 1.568", "Al 1.568 1.568 1.568", "Al 1.568 1.568 -1.568", "Al 1.568 -1.568 1.568", "Al -1.568 -1.568 -1.568", "Al -1.568 -1.568 1.568", "Al -1.568 1.568 -1.568", "Ru 2.892 0 0", "Ru -2.892 0 0", "Ru 0 0 2.892", "Ru 0 0 -2.892", "Ru 0 2.892 0", "Ru 0 -2.892 0", "Ru 0 2.988 -2.988", "Ru 0 -2.988 2.988", "Ru 0 -2.988 -2.988", "Ru 2.988 2.988 0", "Ru 2.988 -2.988 0", "Ru 2.988 0 2.988", "Ru 2.988 0 -2.988", "Ru -2.988 0 2.988", "Ru -2.988 2.988 0", "Ru 0 2.988 2.988", "Ru -2.988 -2.988 0", "Ru -2.988 0 -2.988"]}, "Ga on the Al site": {"place in the crystal, Å": [1.492, 1.492, 1.492], "nearest atoms, from there": ["Ga 0 0 0", "Ru 1.488 -1.488 -1.488", "Ru 1.488 1.488 -1.488", "Ru 1.488 -1.488 1.488", "Ru -1.488 -1.488 -1.488", "Ru -1.488 -1.488 1.488", "Ru -1.488 1.488 -1.488", "Ru -1.488 1.488 1.488", "Ru 1.488 1.488 1.488", "Al 3.002 0 0", "Al -3.002 0 0", "Al 0 0 3.002", "Al 0 0 -3.002", "Al 0 3.002 0", "Al 0 -3.002 0", "Al 0 2.982 -2.982", "Al 0 -2.982 2.982", "Al 0 -2.982 -2.982", "Al 2.982 2.982 0", "Al 2.982 -2.982 0", "Al 2.982 0 2.982", "Al 2.982 0 -2.982", "Al -2.982 0 2.982", "Al -2.982 2.982 0", "Al 0 2.982 2.982", "Al -2.982 -2.982 0", "Al -2.982 0 -2.982"]}}, "run_times": ["r²SCAN relaxation of the perfect crystal in our DFT code (2 atoms): 7 s on 8 vCPUs (AMD EPYC).", "r²SCAN relaxations from several starts, without symmetry, in our DFT code, 2 runs (64 atoms): 264 to 890 s each on 16 vCPUs (AMD EPYC, Intel Xeon).", "r²SCAN search for lower electronic states in our DFT code, 2 runs (64 atoms): 191 to 193 s each on 16 vCPUs (AMD EPYC).", "PBEsol stresses of the perfect crystal, for its volume, in our DFT code (2 atoms): 9 s on 8 vCPUs (AMD EPYC).", "PBEsol search for lower electronic states in our DFT code, 2 runs (64 atoms): 67 to 95 s each on 16 vCPUs (AMD EPYC 9R45, Intel Xeon 6975P-C).", "RPBE stresses of the perfect crystal, for its volume, in our DFT code (2 atoms): 11 s on 8 vCPUs (AMD EPYC).", "RPBE search for lower electronic states in our DFT code, 2 runs (64 atoms): 69 to 76 s each on 16 vCPUs (AMD EPYC, AMD EPYC 9R45).", "r²SCAN relaxation in our DFT code, 2 runs (216 atoms): 64 to 69 s each on 16 vCPUs (AMD EPYC).", "r²SCAN residual resistivity in our DFT code, 6 runs (64 to 216 atoms): 30 to 567 s each on 16 vCPUs (AMD EPYC, AMD EPYC 9755, Intel Xeon, Intel Xeon Platinum 8259CL).", "PBEsol residual resistivity in our DFT code, 2 runs (216 atoms): 288 to 342 s each on 16 vCPUs (Intel Xeon, Intel Xeon 6975P-C).", "RPBE residual resistivity in our DFT code, 2 runs (216 atoms): 149 to 490 s each on 16 vCPUs (AMD EPYC, AMD EPYC 9755).", "LAK stresses of the perfect crystal, for its volume, in our DFT code (2 atoms): 10 s on 8 vCPUs (AMD EPYC).", "LAK residual resistivity in our DFT code, 2 runs (216 atoms): 281 to 743 s each on 16 vCPUs (AMD EPYC, Intel Xeon).", "r²SCAN single point on the perfect supercell in our DFT code, 2 runs (64 to 216 atoms): 7 to 30 s each on 16 vCPUs (AMD EPYC).", "PBEsol single point on the perfect supercell in our DFT code (216 atoms): 22 s on 16 vCPUs (AMD EPYC).", "RPBE single point on the perfect supercell in our DFT code (216 atoms): 27 s on 16 vCPUs (AMD EPYC).", "r²SCAN stresses of the perfect crystal, for its volume, in our DFT code (2 atoms): 10 s on 8 vCPUs (AMD EPYC)."]}